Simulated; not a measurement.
{"material": "amorphous Ta₅₄Zr₂₅Al₂₁ oxide", "family": "amorphous high-κ oxides", "design": {"base": "Ta", "second": "Al", "second_percent": 21, "third": "Zr", "third_percent": 25, "fourth": null, "fourth_percent": 0, "nitrogen": 0}, "nominal_atomic_percent": {"Al": 6.64, "O": 68.4, "Ta": 17.06, "Zr": 7.9}, "method": "The learned potential PET-MAD-S 1.6 cooled 6 melts of about 101 atoms (starting temperature 3600 to 4500 K) at 80 to 99 K/ps, with its pressure corrected to DFT's, to 45% of their starting temperature, and then to 300 K in a few ps. r²SCAN+rVV10 then relaxed each glass's atoms and volume at 0 K. Springs kept the hot anions from pairing. So fast a quench leaves more disorder than a real glass has, and the composition may really crystallise or unmix. VASP then calculated the cells in r²SCAN+rVV10 at one k-point, without spin. A cell counts as relaxed if no force is over 0.15 eV/Å. A learned potential proposes how the ions follow a strain or a field, and directions in which it slides are pinned. That can leave one cell's modulus a fifth too high. The moduli are Voigt's averages, an upper bound. Neighbours are counted within 1.32 times the cation's usual distance to its three nearest anions, and their means are over the cations. The mean bond length averages each kind of bond's median. The formation energy is from the elements' crystals and molecules, whose runs had their own cutoff and k-meshes, with no correction. The electrons' responses are plain r²SCAN's. The spectrum is of independent electrons on a finer mesh, with the empty bands raised by HSE06's shift. Tauc's line is fitted where α is 30,000 to 200,000 per cm, and no gap is given where it ends well below the cells' lowest transitions. The index is at 633 nm, from ε∞ in a finite field, with that spectrum's dispersion.", "check_against_measurements": {"summary": "Against measurements on dense films and bulk glasses of oxides and oxynitrides, this method's mean error, and its root-mean-square error in a change, were: density 1% low and 5% (45 cases); Young's modulus 18% low and 21% (29 cases); index 1% high and 3% (34 cases); dielectric constant κ 3% low and 37% (76 cases); Tauc gap 13% low and 23% (31 cases, and 1 with no value). Over amorphous materials of all sorts, they were 1% high and 2% for 50 bond lengths, and 1% high and 13% for 53 coordination numbers. No formation energy or thermal conductivity was compared.", "properties": {"density": {"bar": "met", "least_change_taken_as_resolved": "12%"}, "Young's modulus": {"bar": "missed, with an error in a change of 21% (23% among films), against a bar of 11% and 64% for predicting no change", "least_change_taken_as_resolved": "26%"}, "refractive index": {"bar": "missed, with an error in a change of 4.1% among films, against a bar of 3.5% and 19% for predicting no change", "least_change_taken_as_resolved": "7%"}, "dielectric constant κ": {"bar": "missed, with an error in a change of 37% (45% among films), against a bar of 15% and 90% for predicting no change", "least_change_taken_as_resolved": "57%"}, "Tauc gap": {"bar": "missed, with an error in a change of 23%, against a bar of 9% and 39% for predicting no change", "least_change_taken_as_resolved": "26%"}, "mean bond length": {"bar": "missed, with an error in a change of 2.7% among films, against a bar of 2% and 22% for predicting no change", "least_change_taken_as_resolved": "4%"}, "mean coordination number": {"bar": "missed, with an error in a change of 13% (15% among films), against a bar of 10% and 69% for predicting no change", "least_change_taken_as_resolved": "17%"}}}, "density_g_per_cm3": {"mean": 6.548, "standard_error": 0.081, "cells": 6}, "youngs_modulus_gpa": {"mean": 115.868, "standard_error": 7.23, "cells": 6}, "refractive_index": {"mean": 2.045, "standard_error": 0.015, "cells": 4}, "static_dielectric_constant": {"mean": 16.072, "standard_error": 0.834, "cells": 4}, "tauc_gap_ev": {"mean": 4.835, "standard_error": 0.071, "cells": 4}, "mean_coordination": {"mean": 5.656, "standard_error": 0.064, "cells": 6}, "mean_bond_length_angstrom": {"mean": 1.988, "standard_error": 0.005, "cells": 6}, "formation_energy_ev_per_atom": {"mean": -3.203, "standard_error": 0.006, "cells": 6}, "reuss_lower_bound_on_youngs_modulus_gpa": 106.646, "neighbours": {"Al": {"O": {"number": 4.55, "median_distance_angstrom": 1.805}}, "O": {"Al": {"number": 0.438, "median_distance_angstrom": 1.805}, "Ta": {"number": 1.452, "median_distance_angstrom": 1.975}, "Zr": {"number": 0.721, "median_distance_angstrom": 2.125}}, "Ta": {"O": {"number": 5.808, "median_distance_angstrom": 1.975}}, "Zr": {"O": {"number": 6.25, "median_distance_angstrom": 2.125}}}, "spectrum": {"note": "Near and below the gap it includes the defect states that so fast a quench leaves.", "photon_energy_ev": [3.8, 4.3, 4.8, 5.3, 5.8, 6.3, 6.8, 7.3, 7.8], "epsilon_2": [0.0, 0.0, 0.039, 0.428, 1.661, 3.424, 4.656, 5.005, 4.853]}, "notes_on_the_results": {"remarks": ["HSE06's highest filled and lowest empty levels at Γ, which may be a defect's, lie 4.81, 4.69, 5.16, 4.56 eV apart in the cells. It puts the six levels on each side of the gap 1.09 eV further apart, on average, than r²SCAN does.", "Tauc's line is fitted to the cells' mean r²SCAN spectrum of independent electrons, raised by that much, where α is 30,000 to 200,000 cm⁻¹. α first reaches 10,000 cm⁻¹ at 5.00 eV and 100,000 cm⁻¹ at 5.55 eV.", "The cells' own indices are 2.054, 2.068, 2.001, 2.056, and those cells' mean density is 6.452 g/cm³."]}, "run_times": ["melt and quench on the learned potential PET-MAD-S 1.6 (with VASP's single points, to correct its pressure), 6 runs (101 to 102 atoms): 6,831 to 8,624 s each on 4 vCPUs (AMD EPYC).", "r²SCAN+rVV10 relaxation in VASP, 6 runs (101 to 102 atoms): 397 to 1,309 s each on 16 vCPUs (AMD EPYC).", "r²SCAN response to a field in VASP, 4 runs (101 to 102 atoms): 1,079 to 2,416 s each on 16 vCPUs (AMD EPYC, Intel Xeon).", "r²SCAN+rVV10 force constants in VASP, 4 runs (101 to 102 atoms): 543 to 747 s each on 16 vCPUs (AMD EPYC, Intel Xeon).", "r²SCAN+rVV10 elastic constants in VASP, 6 runs (101 to 102 atoms): 954 to 1,120 s each on 16 vCPUs (AMD EPYC, Intel Xeon).", "HSE06 levels in VASP, 4 runs (101 to 102 atoms): 159 to 285 s each on 16 vCPUs (AMD EPYC, Intel Xeon).", "r²SCAN optical spectrum in VASP, 4 runs (101 to 102 atoms): 547 to 1,355 s each on 16 vCPUs (AMD EPYC, Intel Xeon)."]}